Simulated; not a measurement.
{"formula": "SrAuBi3", "space_group": "Pmn2_1", "property": "electric field gradients and quadrupole couplings", "method": {"name": "r²SCAN+rVV10", "program": "dft", "known_error": "These runs use's own PAW data, which differ from the ground state's."}, "notes": ["Spin–orbit coupling is left out, which can move the gradients at and beside Au and Bi. In our tests it moved some heavy elements' by next to nothing, and Bi's in Bi₂Se₃ by over half."], "caution": "Some of these results are doubtful; see the notes after them.", "values": {"sites": {"Sr": {"Vzz_1e21_V_per_m2": 3.47, "asymmetry": 0.33, "isotope": "87Sr", "quadrupole_coupling_size_MHz": 25.6, "highest_NQR_line_MHz": 4.23}, "Au": {"Vzz_1e21_V_per_m2": 6.23, "asymmetry": 0.92, "isotope": "197Au", "quadrupole_coupling_size_MHz": 82.4, "highest_NQR_line_MHz": 46.7}, "Bi1": {"Vzz_1e21_V_per_m2": 72.8, "asymmetry": 0.62, "Vzz_axis": "at 81° to its shortest bond (to Au)", "isotope": "209Bi", "quadrupole_coupling_size_MHz": 743, "highest_NQR_line_MHz": 120}, "Bi2": {"Vzz_1e21_V_per_m2": 37.9, "asymmetry": 0.33, "Vzz_axis": "at 41° to its shortest bond (to Au)", "isotope": "209Bi", "quadrupole_coupling_size_MHz": 387, "highest_NQR_line_MHz": 63.9}}}, "structure": {"cell": {"a": 6.69, "b": 7.032, "c": 6.657}, "sites": [["Sr", "2a", 0, 0.2485, 0], ["Au", "2a", 0, 0.889, 0.3442], ["Bi", "2a", 0, 0.5929, 0.6334], ["Bi", "4b", 0.2475, 0.2062, 0.495]], "relaxed_in": "r²SCAN+rVV10", "starting_structure": "a calculated one from the Alexandria database"}, "ground_state": {"method": "r²SCAN+rVV10", "program": "dft", "energy_above_hull_meV_per_atom": 120, "magnetic_order": "none"}, "notes_on_the_results": {"notes": ["The gradients are for atoms at rest. Vzz is the tensor's principal value of largest size. A coupling is the size of eQVzz/h, for the isotope's tabulated quadrupole moment Q (Stone, IAEA, INDC(NDS)-0833, 2021, and for Bi arXiv:2503.19488). A site's number counts its element's sites in the structure's order.", "By Löwdin's projections in the DFT code, Bi1's p orbital along the axis of Vzz holds 0.85 electrons, and the two across it 1.23 each on average; Bi2's p orbital along the axis of Vzz holds 0.98 electrons, and the two across it 1.18 each on average. These counts move charge from anions to cations, so they compare only between sites with like neighbours, and to about 0.03 electron. In our tests such counts followed large changes of a gradient, but not always those of about 10%.", "The gradient at Au is less sure than the known error says. Those of linear gold(I) were 11 to 38% too small, and those of square-planar gold(III) up to 1.9 mm/s off, most of all where the measured one is near zero.", "At Sr and Au, a coarser mesh of k-points may change the gradient by up to a quarter, or by 0.04 × 10²¹ V/m² where it is small.", "Where the asymmetry is near 1, Vzz's sign and axis say little."]}, "run_times": {"this_property": ["r²SCAN+rVV10 single point with electric field gradients (10 atoms, 1,296 k-points): 3.1 min on 4 vCPUs (Intel Xeon).", "r²SCAN+rVV10 single point with electric field gradients on a coarser k-mesh as a check (10 atoms, 588 k-points): 74 s on 4 vCPUs (Intel Xeon).", "r²SCAN+rVV10 single point (10 atoms, 300 k-points): 24 s on 16 vCPUs (AMD EPYC).", "Together these used 24 vCPU-minutes."]}}